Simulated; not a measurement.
{"formula": "ThMgIr2H6", "space_group": "R-3m", "property": "spin–orbit splittings at the band edges", "method": {"name": "r²SCAN with spin–orbit coupling", "program": "dft", "known_error": "In our tests on 11 semiconductors with no atom heavier than tellurium, r²SCAN's split-off energies were typically 5% under the measured ones (in Carrier and Wei, arXiv:cond-mat/0403409), while its gaps are usually too narrow, and its spin splittings have had only one test against measurement (Sakano et al., arXiv:1205.3005)."}, "notes": ["The bands, and so the gap, were made self-consistent with spin–orbit coupling, with no atom moved.", "The crystal has an inversion, which with time reversal keeps every level twofold, so no band's spins are split.", "Coordinates of k are in the reciprocal axes of the conventional cell.", "The remaining notes are on the crystal's structure and ground state.", "With spin–orbit coupling a gap in r²SCAN is usually too narrow, so it needn't be nearer the real one than the gap without."], "values": {"r²SCAN_gap_without_the_coupling_eV": 0.76, "r²SCAN_gap_with_the_coupling_eV": 0.5, "valence_top_at": "zone-boundary point k = (0, 0, 1.5)", "conduction_bottom_at": "near k = (0.5, 0.01, 0.49)", "valence_spin_splitting_meV": 0, "valence_spin_splitting_coefficient_α_eV_Å": 0, "conduction_spin_splitting_meV": 0, "conduction_spin_splitting_coefficient_α_eV_Å": 0}, "structure": {"cell": {"a": 4.582, "c": 15.84}, "sites": [["Th", "3a", 0, 0, 0], ["Mg", "3b", 0, 0, 0.5], ["Ir", "6c", 0, 0, 0.2128], ["H", "18h", 0.1612, 0.8388, 0.396]], "relaxed_in": "r²SCAN", "starting_structure": "a calculated one from the Alexandria database"}, "ground_state": {"method": "r²SCAN", "program": "dft", "energy_above_hull_meV_per_atom": 0, "magnetic_order": "none"}, "notes_on_the_results": {"notes": ["Without the coupling, neither edge is a threefold level that lies clear of the other bands, so no split-off energy is given.", "The remaining notes are on the crystal's structure and ground state.", "At its size, the gap in r²SCAN is typically 20 to 40% too narrow, by our tests, and can be under half the real one."]}, "run_times": {"this_property": ["r²SCAN+SOC single point with band energies (10 atoms, 196 k-points, with a search for the band edges over many further k-points): 17 s on 16 vCPUs (Intel Xeon)."]}}